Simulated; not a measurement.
{"material": "AlN with Y on 16.7% of the cation sites, as a (0001) film at +3% biaxial strain", "series": ["AlN with 8 X on cation sites, in a cell of 48 formula units, as a film at +3% strain: the element X changes", "AlN with n Y on cation sites, in a cell of 48 formula units, as a film at +3% strain: the number n changes", "AlN with 8 Y on cation sites, in a cell of 48 formula units, as a film: the strain changes", "Wurtzites with 8 Y on cation sites, in a cell of 48 formula units, as a film at +3% strain: the host changes"], "method": "Plane-wave PAW DFT in our DFT code, with static nuclei, in a neutral periodic cell of 48 formula units, Al40Y8N48. Structures were searched with the learned potential PET-MAD, which also proposed the steps, and relaxed on r²SCAN+rVV10's forces at the k-point (¼, ¼, ¼). Values in r²SCAN, PBEsol and LDA are each relaxed again in that functional, on its own lattice, and HSE06's are single points on the r²SCAN+rVV10 structures. Energies, gaps and charges are taken on four k-points that include Γ, after a search for lower electronic states, which also tries spin in the main method, and in the others if the gap is narrow. A gap is between the last filled and the first empty level there, a defect's included. The smooth cutoff is centred at 570 eV, or 510 eV in HSE06. The film is a bulk cell with no surfaces, whose plane is held at this strain from the same composition's stress-free wurtzite phase (positive is tensile). Its height is free. The cations are in one fixed quasi-random arrangement. Coordinations are Hoppe's effective ones, with their weighted bond lengths. The dopants' and vacancies' sites aren't searched again in the reversed state, so it can differ in energy. Uniform reversal is a climbing elastic band on which the columns of atoms along c are held in step. The atoms are otherwise free. A barrier is its top over the starting state. That top wasn't tested for a second unstable direction, so a lower way may lie beside it. The polarisation is half the charge that a reversal moves along c, by Berry phases. Those phases, and the images' and the reversed state's energies, are at (¼, ¼, ¼). The steepest slope is the field along c at which the band's own path would run downhill throughout. Nothing is relaxed in a field, so it only estimates the intrinsic coercive field. Real films switch by nuclei and moving walls, at lower fields. The free path holds no atoms, and its barrier depends on the cell's size. It was searched with PET-MAD, on which its way between the saddles rests. The other methods have only the saddle that is highest in the main one.", "known_errors": ["The checks against measurements give mean differences, for r²SCAN+rVV10 unless another method is named. Our marks were set beforehand. A value's is in brackets, and changes between compositions or stresses have to be within 50% of their size, with 80% going the right way.", "The polarisation, against the remanent one of AlScN, AlBN, AlYN, AlGdN, GaScN and ZnMgO films: 7% off on 15 values (mark 10%); the changes are 37% off; 6 of 6 go the right way. This met our marks.", "The steepest slope of a uniform reversal's energy against its polarisation, in stress-free cells, against alloy films' coercive fields: 4.0 times as large on 9 values (mark 50%). This missed our marks. In clamped AlScN it's 6 times. Films switch by nuclei and moving walls.", "That slope's relative changes, against those of coercive fields: the changes are 39% off; 12 of 14 go the right way. This met our marks.", "Barriers have no measured values. Other dopants weren't checked, nor the effects of vacancies.", "VASP's r²SCAN+rVV10 differs by 1% on 6 barriers (of 228 meV per formula unit on average).", "In undoped crystals, on 24 barriers (of 409 meV per formula unit on average), the differences from the RPA are 3% for r²SCAN+rVV10, 4% for r²SCAN, 8% for PBEsol, 4% for LDA and 2% for HSE06.", "The free path is searched twice, the second time harder, and the lower sound one is kept. ", "Our DFT code warns that the Berry phases' mesh is coarse, but 2×2×4 k-points changed 7 polarisations by 0.2% at most.", "Another quasi-random arrangement of the dopants changed 12 uniform barriers by 4% on average, and 19 meV per formula unit at most."], "starting_state": {"r²SCAN+rVV10": {"a_A": 3.321, "c_A": 4.948, "c_over_a": 1.49, "mean_u": 0.3983, "least_and_most_buckling_of_a_column_A": [0.11, 0.61], "volume_per_cation_site_A3": 23.63, "by_element": {"Al": {"coordination": 3.9, "bond_A": 1.932, "bader_charge_e": 2.48}, "Y": {"coordination": 4.2, "bond_A": 2.246, "bader_charge_e": 1.99}, "N": {"coordination": 3.7, "bond_A": 1.951, "bader_charge_e": -2.4}}, "mean_stress_in_the_plane_GPa": 9.8}, "gap_eV": {"r²SCAN+rVV10": 3.56, "HSE06": 4.27}}, "uniform_reversal": {"by the layered hexagonal structure": {"motion": "Each buckled layer flattens, and buckles the other way.", "barrier_meV_per_formula_unit": {"r²SCAN+rVV10": 222.3, "r²SCAN": 229.2, "PBEsol": 181.8, "LDA": 183.6, "HSE06": 216.9}, "polarisation_uC_per_cm2": {"r²SCAN+rVV10": 104.6, "r²SCAN": 104.9, "PBEsol": 102.4, "LDA": 103.5}, "steepest_slope_as_a_field_there_and_back_MV_per_cm": {"r²SCAN+rVV10": [22.1, 22.0], "r²SCAN": [22.7, 22.6], "PBEsol": [18.7, 18.7], "LDA": [19.3, 19.2]}, "reversed_state's_energy_meV_per_formula_unit": {"r²SCAN+rVV10": 2.2, "r²SCAN": 2.0, "PBEsol": 1.9, "LDA": 2.1}, "r²SCAN+rVV10": {"anions'_mean_travel_against_the_cations_A": 1.007, "effective_charge_of_an_anion_over_that_travel_e": -3.06, "images": {"charge_switched_uC_per_cm2": [0.0, 7.2, 17.1, 31.3, 51.6, 77.2, 104.9, 131.9, 157.3, 177.7, 192.1, 202.1, 209.2], "energy_meV_per_formula_unit": [0.0, 10.9, 41.1, 87.2, 146.1, 200.5, 222.2, 201.4, 148.7, 90.1, 43.7, 13.3, 2.2], "largest_force_left_eV_per_A": 0.03}}, "top": {"r²SCAN+rVV10": {"a_A": 3.321, "c_A": 4.485, "c_over_a": 1.351, "mean_u": 0.5002, "least_and_most_buckling_of_a_column_A": [-0.02, 0.01], "volume_per_cation_site_A3": 21.41, "by_element": {"Al": {"coordination": 3.8, "bond_A": 1.909, "bader_charge_e": 2.51}, "Y": {"coordination": 4.7, "bond_A": 2.197, "bader_charge_e": 1.95}, "N": {"coordination": 3.7, "bond_A": 1.929, "bader_charge_e": -2.42}}, "mean_stress_in_the_plane_GPa": -9.6}, "gap_eV": {"r²SCAN+rVV10": 2.47, "HSE06": 3.18}}}}, "lowest_free_path_found": {"search": "PET-MAD relaxed 10 paths, towards 1 reversed state. The one that was kept, by its r²SCAN+rVV10 top, began as the route by the layered hexagonal structure, taken by single columns. It has 19 high summits in PET-MAD, of which r²SCAN+rVV10 refined 1.", "barrier_meV_per_formula_unit": {"r²SCAN+rVV10": 54.1, "r²SCAN": 51.6, "PBEsol": 52.6, "LDA": 54.5, "HSE06": 51.5}, "r²SCAN+rVV10": {"barrier_eV_per_cell": 2.6, "barrier_over_the_lowest_uniform_one": 0.24, "columns_at_the_top": {"under a fifth of the way": 12, "on their way": 2, "over four fifths of the way": 10}}, "top": {"r²SCAN+rVV10": {"a_A": 3.321, "c_A": 4.985, "c_over_a": 1.501, "mean_u": 0.488, "least_and_most_buckling_of_a_column_A": [-0.63, 0.62], "volume_per_cation_site_A3": 23.8, "by_element": {"Al": {"coordination": 3.9, "bond_A": 1.924, "bader_charge_e": 2.49}, "Y": {"coordination": 4.4, "bond_A": 2.259, "bader_charge_e": 2.0}, "N": {"coordination": 3.6, "bond_A": 1.941, "bader_charge_e": -2.41}}, "mean_stress_in_the_plane_GPa": 8.4}, "gap_eV": {"r²SCAN+rVV10": 3.19, "HSE06": 3.89}}}, "changes": {"from": "AlN with Y on 16.7% of the cation sites, as a (0001) film at 0% biaxial strain", "the barrier to uniform reversal by the layered hexagonal structure, in meV per formula unit": {"r²SCAN+rVV10": -176.9, "r²SCAN": -172.9, "PBEsol": -173.5, "LDA": -180.7, "HSE06": -173.8, "methods_agree_on_the_sign": "yes"}, "the barrier on the lowest free path found, in meV per formula unit": {"r²SCAN+rVV10": -6.6, "r²SCAN": -4.8, "PBEsol": -8.7, "LDA": -9.8, "HSE06": -4.6, "methods_agree_on_the_sign": "yes"}, "the polarisation that reverses by the layered hexagonal structure, in μC/cm²": {"r²SCAN+rVV10": -15.6, "r²SCAN": -15.2, "PBEsol": -16.6, "LDA": -17.2, "methods_agree_on_the_sign": "yes"}}, "r²SCAN+rVV10_structure_at_the_top_by_the_layered_hexagonal_structure": {"cell_A": [[9.962, 0.0, 0.0], [0.0, 11.503, 0.0], [0.0, 0.0, 8.97]], "fractional_positions": {"Al": "0.9996 0.0027 0.9714; 0.1583 0.2451 0.9720; 0.9968 0.1623 0.2231; 0.1628 0.4081 0.2067; 0.9942 0.0018 0.4784; 0.1548 0.2483 0.4760; 0.9954 0.1657 0.7260; 0.1564 0.4055 0.7390; 0.0044 0.5036 0.9600; 0.1561 0.7585 0.9725; 0.0058 0.6739 0.2206; 0.1600 0.9257 0.2112; 0.9984 0.5035 0.4907; 0.1554 0.7570 0.4765; 0.9967 0.6691 0.7294; 0.1566 0.9240 0.7374; 0.3281 0.0017 0.9733; 0.5017 0.2451 0.9861; 0.3263 0.1722 0.2100; 0.5035 0.4020 0.2164; 0.5038 0.2441 0.4623; 0.3277 0.1654 0.7391; 0.3313 0.4877 0.9747; 0.4994 0.7533 0.9656; 0.4970 0.9279 0.2250; 0.5048 0.7563 0.4847; 0.5031 0.9228 0.7243; 0.8336 0.2532 0.9640; 0.6704 0.1621 0.2375; 0.6738 0.9973 0.4763; 0.8348 0.2492 0.4854; 0.6694 0.1611 0.7114; 0.8399 0.4197 0.7259; 0.6714 0.5018 0.9689; 0.8412 0.7493 0.9660; 0.8431 0.9186 0.2355; 0.6741 0.5009 0.4802; 0.8401 0.7513 0.4852; 0.6759 0.6735 0.7259; 0.8394 0.9160 0.7153", "Y": "0.3270 0.0065 0.4757; 0.5126 0.4017 0.7290; 0.3246 0.6635 0.2206; 0.3265 0.4823 0.4697; 0.3273 0.6698 0.7267; 0.6731 0.0001 0.9750; 0.8463 0.4150 0.2253; 0.6695 0.6743 0.2249", "N": "0.9995 0.0050 0.2235; 0.1557 0.2458 0.2119; 0.9974 0.1633 0.4821; 0.1352 0.4026 0.4762; 0.9955 0.0047 0.7264; 0.1609 0.2427 0.7363; 0.9917 0.1659 0.9673; 0.1602 0.4103 0.9701; 0.0300 0.5177 0.2210; 0.1497 0.7687 0.2094; 0.0024 0.6650 0.4848; 0.1429 0.9126 0.4750; 0.0037 0.5023 0.7301; 0.1434 0.7659 0.7395; 0.9987 0.6649 0.9656; 0.1633 0.9251 0.9740; 0.3289 0.0070 0.2137; 0.5017 0.2374 0.2224; 0.3274 0.1962 0.4697; 0.5276 0.4035 0.4650; 0.3265 0.0005 0.7355; 0.4992 0.2172 0.7247; 0.3305 0.1695 0.9791; 0.5035 0.4110 0.9808; 0.3335 0.4671 0.2104; 0.4938 0.7737 0.2234; 0.3283 0.6853 0.4767; 0.5162 0.9153 0.4823; 0.3170 0.4806 0.7336; 0.5192 0.7613 0.7271; 0.3326 0.6617 0.9742; 0.4813 0.9131 0.9672; 0.6702 0.9978 0.2365; 0.8342 0.2310 0.2330; 0.6692 0.1632 0.4747; 0.8362 0.4193 0.4883; 0.6755 0.9988 0.7149; 0.8306 0.2521 0.7162; 0.6704 0.1858 0.9745; 0.8410 0.4173 0.9628; 0.6527 0.4904 0.2141; 0.8564 0.7609 0.2347; 0.6688 0.6663 0.4866; 0.8362 0.9166 0.4772; 0.6886 0.5129 0.7351; 0.8375 0.7538 0.7165; 0.6710 0.6726 0.9639; 0.8568 0.9051 0.9738"}}, "run_times": ["one route's r²SCAN+rVV10 relaxations and elastic bands in our DFT code, with starts and steps from PET-MAD (96 atoms): 663 s on 8 vCPUs (AMD EPYC).", "a search for paths with PET-MAD, and its r²SCAN+rVV10 saddles in our DFT code, 2 runs (96 atoms): 2,862 to 4,594 s each on 16 vCPUs (AMD EPYC).", "r²SCAN+rVV10 single points in our DFT code, with a search for lower electronic states and Bader charges (96 atoms): 474 s on 8 vCPUs (Intel Xeon).", "the phases, bands and saddle relaxed again in r²SCAN, in our DFT code, with steps from PET-MAD (96 atoms): 400 s on 8 vCPUs (AMD EPYC).", "r²SCAN single points in our DFT code, with a search for lower electronic states (96 atoms): 229 s on 8 vCPUs (Intel Xeon).", "the phases, bands and saddle relaxed again in PBEsol, in our DFT code, with steps from PET-MAD (96 atoms): 322 s on 8 vCPUs (AMD EPYC).", "PBEsol single points in our DFT code, with a search for lower electronic states (96 atoms): 43 s on 8 vCPUs (AMD EPYC).", "the phases, bands and saddle relaxed again in LDA, in our DFT code, with steps from PET-MAD (96 atoms): 292 s on 8 vCPUs (Intel Xeon).", "LDA single points in our DFT code, with a search for lower electronic states (96 atoms): 30 s on 8 vCPUs (AMD EPYC).", "HSE06 single points in our DFT code, with a search for lower electronic states (96 atoms): 24 s on one H100.", "r²SCAN+rVV10 single points in our DFT code, with a search for lower electronic states and Berry phases (96 atoms): 330 s on 8 vCPUs (AMD EPYC).", "r²SCAN single points in our DFT code, with a search for lower electronic states and Berry phases (96 atoms): 643 s on 8 vCPUs (Intel Xeon).", "PBEsol single points in our DFT code, with a search for lower electronic states and Berry phases (96 atoms): 118 s on 8 vCPUs (AMD EPYC).", "LDA single points in our DFT code, with a search for lower electronic states and Berry phases (96 atoms): 98 s on 8 vCPUs (AMD EPYC)."]}